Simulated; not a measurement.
{"formula": "SrPdCd2", "space_group": "Cmcm", "property": "plasma frequency and Fermi velocity", "method": {"name": "r²SCAN", "program": "The DFT code and BoltzTraP2 26.3.1", "known_error": "In our tests on 28 metals, its plasma frequencies missed the measured ones by 13% in the median and were mostly too high, most of all in the magnets Fe and FeSn, at 1.7 and 2.6 times the measured."}, "notes": ["BoltzTraP2 interpolated the bands from 3258 irreducible k-points. The sums over the Fermi surface are at 300 K, without spin–orbit coupling. The plasma frequency is Drude's, unscreened. All electrons are taken to have one mean free path λ, which isn't calculated. Correlations that make electrons heavier are left out."], "caution": "The crystal's structure or ground state is in some doubt; see the notes after the results.", "structure": {"cell": {"a": 4.451, "b": 10.663, "c": 8.113}, "sites": [["Sr", "4c", 0, 0.062, 0.25], ["Pd", "4c", 0, 0.7776, 0.25], ["Cd", "8f", 0, 0.3499, 0.0562]], "relaxed_in": "r²SCAN", "starting_structure": "a calculated one from the Materials Project"}, "values": {"plasma_frequency_eV": 4.59, "rms_fermi_velocity_1e5_m_per_s": 5.88, "resistivity_times_mean_free_path_1e-16_ohm_m2": 15.7, "lowest_plasma_frequency_eV": 3.53, "highest_plasma_frequency_eV": 5.45, "resistivity_times_mean_free_path_along_best_axis_1e-16_ohm_m2": 12.2, "resistivity_times_mean_free_path_along_worst_axis_1e-16_ohm_m2": 26.0}, "ground_state": {"method": "r²SCAN", "program": "dft", "energy_above_hull_meV_per_atom": 0, "magnetic_order": "none"}, "notes_on_the_results": {"notes": ["The plasma frequency is 5.45 eV along c, 4.57 along a and 3.53 along b, with a root mean square of 4.59. On their own k-mesh, these sums have 0.56 states per eV and atom at the Fermi level.", "The resistivity times λ is 12.2 × 10⁻¹⁶ Ω m² along c, 14.1 along a and 26.0 along b, with a harmonic mean of 15.7.", "The remaining notes are on the crystal's structure and ground state.", "Learned potentials relaxed some other structures of this formula and put them higher, and DFT didn't calculate them, so one may still be lower."]}, "run_times": {"this_property": ["r²SCAN single point with band energies (8 atoms, 240 k-points, bands at 88 k-points): 24 s on 4 vCPUs (AMD EPYC).", "r²SCAN single point with band energies, 9 runs (8 atoms, 240 k-points): from 11 s (bands at 193 k-points) to 34 s (bands at 1,629 k-points) on 16 vCPUs (AMD EPYC), summing to 3.3 min.", "BoltzTraP2, band interpolation and Boltzmann transport, 4 runs (8 atoms, 6 bands): from 6 s (88 irreducible k-points) to 12 s (1,260 irreducible k-points) on 4 vCPUs (AMD EPYC), summing to 32 s.", "BoltzTraP2, band interpolation and Boltzmann transport (8 atoms, 6 bands, 3,258 irreducible k-points): 48 s on 32 vCPUs (AMD EPYC).", "Together these used 82 vCPU-minutes."]}}